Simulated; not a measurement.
{"material": "amorphous SiO₂/largely crystalline HfO₂ with an oxide layer of 75% Al and 25% Te", "family": "dipole layers between amorphous silica and largely crystalline hafnia", "design": {"dopant": "Al", "codopant": "Te", "share": 25}, "added_cations_1e14_per_cm2": {"Al": 5.44, "Te": 1.81}, "method": "Learned potentials made this structure. NEP89 quenched the two films, and PET-MAD relaxed them, and then, with every mass set to 25 u, melted the middle of the stack at 5000 K, held it at 3200 K for 4.5 ps, cooled it to 1400 K in 9 ps and then to 100 K, and relaxed it. r²SCAN at 500 eV (PAW, Γ point, dipole correction) then relaxed it for up to 12 steps, towards 0.12 eV/Å. Atoms tagged 0 stayed where the potentials put them, and those tagged 2 moved as one body. The undoped stacks' and crystalline oxides' values were calculated beforehand in the DFT code, with the same PAW files. A threshold shift is the vacuum step of a blank, which is the same stack with a layer of HfO₂, less this stack's.", "check_against_measurements": "This method missed its check: for six elements, differences between mean shifts were 0.32 V off, where 0.25 was allowed and predicting no change gives 0.44. That supports a large change's direction, and not its size. The other quantities are unchecked. Measured with Al alone, in other stacks: +40 mV for each 10¹⁴/cm² (Suarez-Segovia et al., IEEE Electron Device Letters), and +0.12 V for 0.56 nm of its oxide (Zheng et al., IEEE Transactions on Electron Devices, 2022). No measured shift was compared for Te.", "limits": "There is no silicon channel, gate metal or fixed charge, and the layer was put at the interface by hand. The potentials have no explicit long-range electrostatics. PET-MAD's energies favour large dipoles more than r²SCAN's do, so it probably exaggerates differences between layers. The slab's free faces can set its gap. The melt's height is fixed by an assumed volume for each oxide, which the added thickness mostly repeats.", "note": "This is one small glass. Its step scatters from glass to glass by 0.6 to 1.2 V, depending on the layer, so only the mean of many is a prediction. A state's shares are as the DFT code divides it among the atoms, and another division would give other shares.", "zero_of_the_shifts": "The blank only adds HfO₂ to HfO₂, which should shift nothing, yet its vacuum step lies 0.26 ± 0.05 V from that of the stack with no layer, for an unknown cause. So the zero of these shifts is unsure by about that much, and those from the blank were mostly more negative than the measured ones. This layer's mean shift is negative from the blank and positive from the stack with no layer, so the calculation doesn't show which way it moves a threshold.", "threshold_shift_of_all_cells_V": {"mean": -0.056, "standard_error": 0.079, "cells": 127, "mean_from_the_stack_with_no_layer": 0.21}, "r2SCAN": {"vacuum_step_hafnia_less_silica_eV": -0.987, "slab_gap_eV": 3.695, "highest_filled_state_shares": {"O": 0.94, "Si": 0.0, "Hf": 0.02, "Al": 0.03, "Te": 0.0}, "lowest_empty_state_shares": {"O": 0.48, "Si": 0.03, "Hf": 0.01, "Al": 0.01, "Te": 0.48}, "threshold_shift_V": -0.854, "largest_force_left_eV_per_angstrom": 0.09, "dopants": {"Al": {"effective_coordination_number": 4.32, "oxygen_bond_angstrom": 1.804, "share_of_its_oxygens_on_Si": 0.18, "share_of_its_oxygens_on_Hf": 0.68}, "Te": {"effective_coordination_number": 2.95, "oxygen_bond_angstrom": 1.872, "share_of_its_oxygens_on_Si": 0.67, "share_of_its_oxygens_on_Hf": 0.0}}, "Si_O_Si_bridges": 42, "oxygens_on_one_Si": 12, "O_O_bonds": 0}, "structure_from_the_learned_potentials": {"cell_angstrom": [10.5, 10.5, 29.0], "elements": "O Si O Si O O Si Si O Si O Si O O O O Si O O O O Si Si O O O Si O O O O O Si O O O O Si O O O O Si O O Si Si Si O O O Si O O Si O O O O O O Si Si O O O O O Si Si Si Si O Hf O O Hf O O O Hf Hf O O O Hf O Hf O Hf O O Hf O O O O Hf O O O O O Hf Hf O O Hf Hf O O Hf Hf O Hf O O Hf O O O O O O O O Hf O Hf O Hf O O O O O O Hf O O O Hf Hf Hf O O Al O O O O O O Al Al Al O O Al Te Te Al O O O", "tags": "001110000111110001010111100110010101011101101011111100110110000000000011112222222112121111212222121111112121222222222121111222211122121211112111111111111111111111111", "positions_angstrom": [[10.264, 2.8, 5.473], [2.263, 7.018, 7.018], [2.818, 5.666, 15.335], [6.554, 0.563, 12.578], [2.194, 5.673, 10.736], [3.798, 2.827, 8.263], [10.419, 5.594, 7.513], [8.931, 3.667, 5.982], [3.517, 6.931, 6.015], [8.076, 9.745, 14.746], [5.997, 2.099, 9.648], [4.389, 2.526, 9.716], [8.147, 4.036, 11.403], [3.963, 7.704, 10.728], [2.628, 7.058, 8.598], [5.298, 7.05, 7.839], [6.586, 6.3, 8.431], [9.306, 8.867, 14.197], [7.691, 7.498, 8.496], [8.969, 6.455, 10.528], [1.378, 5.684, 6.835], [0.229, 8.144, 14.252], [1.016, 1.702, 11.794], [9.112, 2.274, 9.847], [0.603, 0.416, 10.865], [4.754, 1.205, 6.321], [3.985, 2.627, 6.658], [6.054, 10.307, 11.135], [0.606, 10.33, 16.732], [5.816, 10.239, 8.292], [1.142, 0.468, 6.104], [7.455, 9.147, 16.112], [9.658, 3.0, 8.544], [0.324, 5.405, 16.978], [2.437, 2.69, 6.11], [2.758, 4.462, 12.952], [10.167, 6.987, 8.29], [7.742, 5.563, 11.079], [4.079, 3.74, 10.725], [1.978, 1.191, 12.925], [7.506, 3.908, 5.196], [1.416, 8.31, 10.585], [5.544, 0.497, 9.744], [3.308, 9.922, 7.414], [1.468, 8.983, 13.785], [5.055, 7.336, 6.251], [0.553, 9.575, 9.99], [9.082, 7.544, 9.328], [6.526, 5.729, 10.0], [7.755, 1.464, 11.994], [9.514, 8.994, 9.877], [2.642, 4.231, 11.359], [1.452, 8.335, 6.51], [1.031, 9.946, 8.51], [2.505, 7.173, 10.19], [1.666, 2.991, 10.982], [5.306, 8.948, 6.028], [10.106, 2.403, 12.292], [3.965, 0.946, 10.023], [5.923, 6.235, 5.386], [10.247, 4.506, 8.696], [1.723, 9.815, 7.088], [6.281, 4.722, 5.957], [6.855, 5.044, 7.446], [4.933, 3.802, 6.029], [8.547, 2.899, 7.365], [9.44, 5.187, 6.292], [0.447, 2.175, 7.958], [0.943, 2.064, 6.389], [4.836, 10.209, 6.986], [3.653, 5.309, 14.03], [8.766, 2.526, 11.4], [2.033, 2.086, 17.786], [0.733, 8.99, 18.169], [0.534, 6.333, 23.741], [0.529, 8.775, 23.802], [9.283, 2.387, 23.38], [2.279, 6.382, 21.782], [4.029, 6.332, 23.739], [2.28, 1.135, 21.798], [2.28, 7.628, 23.371], [4.355, 3.938, 18.389], [0.63, 2.422, 19.833], [9.28, 9.107, 21.989], [3.122, 0.491, 15.314], [5.782, 2.387, 23.38], [4.082, 10.434, 20.207], [5.719, 1.302, 19.729], [0.469, 10.399, 19.841], [2.234, 6.41, 19.621], [5.777, 6.386, 21.781], [4.025, 6.754, 13.338], [0.533, 4.97, 22.264], [2.28, 3.853, 21.983], [7.531, 8.775, 23.804], [0.531, 3.532, 23.798], [4.431, 2.939, 16.698], [9.28, 7.631, 23.372], [5.867, 5.311, 18.19], [3.828, 7.77, 19.784], [7.542, 0.259, 20.159], [5.686, 0.077, 18.186], [2.732, 10.101, 18.167], [9.243, 6.672, 19.679], [4.031, 10.222, 22.28], [0.568, 7.696, 19.862], [9.283, 6.383, 21.785], [0.645, 3.686, 18.124], [7.532, 10.223, 22.282], [5.782, 3.858, 21.985], [7.532, 1.09, 23.757], [2.281, 2.385, 23.38], [0.531, 10.222, 22.281], [9.284, 3.853, 21.981], [7.534, 4.969, 22.261], [0.534, 1.088, 23.757], [4.029, 8.773, 23.8], [9.374, 1.319, 19.685], [4.032, 1.087, 23.756], [8.941, 3.04, 18.572], [4.081, 5.258, 20.147], [0.438, 5.165, 19.96], [7.542, 7.861, 19.696], [5.782, 9.111, 21.993], [7.534, 3.532, 23.795], [5.781, 1.139, 21.798], [5.78, 7.629, 23.371], [10.46, 2.868, 16.404], [7.329, 9.278, 18.105], [9.418, 8.012, 17.859], [4.03, 4.969, 22.263], [2.28, 9.108, 21.989], [7.575, 5.236, 20.211], [9.282, 1.134, 21.799], [8.57, 5.647, 18.004], [7.529, 6.335, 23.735], [8.73, 0.44, 17.953], [2.302, 1.195, 19.618], [3.925, 2.432, 19.702], [8.567, 0.761, 14.933], [4.03, 3.53, 23.796], [8.814, 1.904, 16.5], [5.502, 2.753, 15.101], [5.698, 6.723, 19.632], [5.617, 1.509, 13.474], [6.342, 2.987, 18.95], [2.61, 10.326, 13.8], [2.073, 7.465, 17.772], [7.243, 3.012, 15.965], [4.997, 4.461, 14.301], [10.428, 6.774, 13.272], [7.01, 9.775, 13.472], [7.559, 6.148, 12.631], [1.727, 6.326, 16.464], [9.47, 6.543, 16.735], [4.247, 9.26, 18.782], [8.432, 6.271, 15.3], [3.996, 9.535, 12.961], [7.499, 4.339, 18.645], [4.918, 8.083, 12.34], [9.063, 5.528, 13.738], [2.146, 0.664, 16.689], [0.438, 7.456, 15.721], [5.573, 8.178, 18.163], [2.484, 4.834, 18.174]]}, "structure_after_r2SCAN": {"cell_angstrom": [10.5, 10.5, 29.0], "elements": "O Si O Si O O Si Si O Si O Si O O O O Si O O O O Si Si O O O Si O O O O O Si O O O O Si O O O O Si O O Si Si Si O O O Si O O Si O O O O O O Si Si O O O O O Si Si Si Si O Hf O O Hf O O O Hf Hf O O O Hf O Hf O Hf O O Hf O O O O Hf O O O O O Hf Hf O O Hf Hf O O Hf Hf O Hf O O Hf O O O O O O O O Hf O Hf O Hf O O O O O O Hf O O O Hf Hf Hf O O Al O O O O O O Al Al Al O O Al Te Te Al O O O", "tags": "001110000111110001010111100110010101011101101011111100110110000000000011112222222112121111212222121111112121222222222121111222211122121211112111111111111111111111111", "positions_angstrom": [[10.264, 2.8, 5.473], [2.263, 7.018, 7.018], [2.617, 5.55, 15.311], [6.477, 0.536, 12.545], [2.124, 5.633, 10.697], [3.798, 2.827, 8.263], [10.419, 5.594, 7.513], [8.931, 3.667, 5.982], [3.517, 6.931, 6.015], [7.899, 9.638, 14.72], [5.964, 2.088, 9.668], [4.357, 2.506, 9.722], [8.101, 4.006, 11.387], [3.944, 7.607, 10.75], [2.628, 7.058, 8.598], [5.298, 7.05, 7.839], [6.586, 6.3, 8.431], [9.12, 8.732, 14.193], [7.691, 7.498, 8.496], [8.942, 6.417, 10.516], [1.378, 5.684, 6.835], [0.06, 8.037, 14.269], [0.954, 1.67, 11.792], [9.094, 2.264, 9.834], [0.553, 0.388, 10.859], [4.754, 1.205, 6.321], [3.985, 2.627, 6.658], [6.003, 10.274, 11.109], [0.352, 10.257, 16.731], [5.816, 10.239, 8.292], [1.142, 0.468, 6.104], [7.22, 9.039, 16.053], [9.658, 3.0, 8.544], [0.071, 5.264, 16.916], [2.437, 2.69, 6.11], [2.646, 4.407, 12.921], [10.167, 6.987, 8.29], [7.704, 5.535, 11.059], [4.017, 3.71, 10.731], [1.897, 1.154, 12.936], [7.506, 3.908, 5.196], [1.408, 8.293, 10.577], [5.51, 0.486, 9.737], [3.308, 9.922, 7.414], [1.264, 8.903, 13.756], [5.055, 7.336, 6.251], [0.541, 9.553, 9.983], [9.076, 7.523, 9.334], [6.494, 5.718, 9.983], [7.695, 1.432, 11.98], [9.505, 8.97, 9.881], [2.562, 4.192, 11.328], [1.452, 8.335, 6.51], [1.031, 9.946, 8.51], [2.476, 7.136, 10.188], [1.599, 2.943, 10.954], [5.306, 8.948, 6.028], [10.044, 2.368, 12.285], [3.926, 0.924, 9.992], [5.923, 6.235, 5.386], [10.247, 4.506, 8.696], [1.723, 9.815, 7.088], [6.281, 4.722, 5.957], [6.855, 5.044, 7.446], [4.933, 3.802, 6.029], [8.547, 2.899, 7.365], [9.44, 5.187, 6.292], [0.447, 2.175, 7.958], [0.943, 2.064, 6.389], [4.836, 10.209, 6.986], [3.488, 5.276, 14.018], [8.713, 2.49, 11.384], [1.882, 1.971, 17.749], [0.486, 8.835, 18.085], [0.276, 6.16, 23.675], [0.27, 8.602, 23.737], [9.025, 2.214, 23.314], [2.021, 6.209, 21.717], [3.771, 6.159, 23.674], [2.022, 0.962, 21.733], [2.021, 7.455, 23.306], [4.1, 3.747, 18.312], [0.395, 2.247, 19.757], [9.022, 8.934, 21.924], [2.916, 0.281, 15.324], [5.524, 2.214, 23.314], [3.825, 10.262, 20.148], [5.477, 1.122, 19.674], [0.205, 10.232, 19.767], [2.01, 6.273, 19.571], [5.519, 6.213, 21.716], [3.767, 6.759, 13.361], [0.275, 4.796, 22.199], [2.022, 3.68, 21.917], [7.273, 8.602, 23.739], [0.273, 3.358, 23.733], [4.273, 2.834, 16.569], [9.022, 7.458, 23.307], [5.614, 5.113, 18.125], [3.619, 7.613, 19.724], [7.292, 0.068, 20.093], [5.408, -0.135, 18.153], [2.486, 9.94, 18.116], [9.002, 6.501, 19.632], [3.772, 10.048, 22.215], [0.321, 7.538, 19.792], [9.025, 6.21, 21.72], [0.433, 3.538, 18.082], [7.274, 10.05, 22.217], [5.524, 3.684, 21.92], [7.274, 0.916, 23.692], [2.023, 2.212, 23.315], [0.272, 10.048, 22.216], [9.026, 3.68, 21.915], [7.276, 4.796, 22.196], [0.276, 0.915, 23.691], [3.771, 8.6, 23.735], [9.133, 1.151, 19.625], [3.774, 0.914, 23.69], [8.723, 2.902, 18.51], [3.821, 5.08, 20.068], [0.206, 4.999, 19.885], [7.294, 7.688, 19.656], [5.524, 8.938, 21.927], [7.276, 3.359, 23.73], [5.523, 0.966, 21.733], [5.522, 7.456, 23.306], [10.287, 2.71, 16.371], [7.092, 9.1, 18.06], [9.146, 7.88, 17.813], [3.772, 4.796, 22.198], [2.022, 8.934, 21.924], [7.318, 5.051, 20.138], [9.024, 0.961, 21.734], [8.31, 5.505, 17.947], [7.271, 6.161, 23.67], [8.438, 0.314, 17.896], [2.071, 1.021, 19.569], [3.699, 2.261, 19.645], [8.394, 0.649, 14.912], [3.772, 3.357, 23.731], [8.621, 1.798, 16.471], [5.393, 2.773, 15.011], [5.466, 6.533, 19.562], [5.526, 1.496, 13.415], [6.12, 2.782, 18.858], [2.43, 10.223, 13.777], [1.868, 7.331, 17.745], [7.119, 2.994, 15.888], [4.887, 4.505, 14.258], [10.3, 6.644, 13.318], [6.866, 9.722, 13.429], [7.49, 6.104, 12.604], [1.533, 6.135, 16.489], [9.232, 6.412, 16.706], [4.028, 9.092, 18.7], [8.228, 6.195, 15.257], [3.822, 9.495, 12.886], [7.253, 4.165, 18.558], [4.774, 8.021, 12.411], [8.916, 5.423, 13.748], [1.924, 0.534, 16.664], [0.261, 7.376, 15.755], [5.352, 7.971, 18.074], [2.256, 4.742, 18.048]]}, "run_times": ["melt and quench of 2 cells with the learned potential PET-MAD, 64 runs (165 atoms): 1,908 to 4,987 s each on 4 vCPUs (AMD EPYC, Intel Xeon).", "r²SCAN relaxation, 128 runs (165 atoms): 108 to 736 s each on 16 vCPUs (AMD EPYC, Intel Xeon).", "HSE06 single point, 4 runs (165 atoms): 373 to 729 s each on 16 vCPUs (AMD EPYC, Intel Xeon)."]}